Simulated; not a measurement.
{"formula": "UN2", "space_group": "Fm-3m", "property": "Seebeck coefficient against doping and temperature", "of": {"carriers": "electrons"}, "method": {"name": "Boltzmann equation at a constant relaxation time, on r²SCAN's bands with spin–orbit coupling", "program": "The DFT code and BoltzTraP2 26.3.1", "known_error": "In our tests on 18 doped crystals with gaps under 1 eV in r²SCAN, it missed 76 measured coefficients by 24 μV/K in the median, and nine in ten by under 100."}, "notes": ["BoltzTraP2 interpolated the bands from 211 k-points that symmetry leaves distinct, and misses further points near the edges by about 1 meV.", "Each mass is that of one parabolic band with as many electrons and the same conductivity or Seebeck coefficient. Those are of the electrons alone, and count the undoped crystal's own among them.", "While one sign of carrier conducts, the coefficient depends on how the relaxation time changes with energy, and not on its length. The second set of values has scattering in proportion to the density of states, which in doped crystals missed measurements by more, nearly always falling short, and sometimes had the wrong sign.", "Doping only moves the Fermi level in the static crystal's bands, which is crude at 10²¹ per cm³. Phonon drag and polarons are left out, and whether the crystal can be so doped or so heated isn't calculated.", "The remaining notes are on the crystal's structure and ground state.", "In our tests against measurement, r²SCAN bound U₂N₃ too strongly, by 0.12 to 0.15 eV per atom, though it had UN's formation energy right."], "caution": "Some of these results are doubtful; see the notes after them.", "values": {"net_doping_per_cm3": [1e+18, 1e+19, 1e+20, 1e+21], "seebeck_coefficient_microvolt_per_K": {"300 K": [-692, -494, -298, -130], "600 K": [-347, -596, -410, -224], "900 K": [126, -7, -412, -275]}, "seebeck_coefficient_with_scattering_by_density_of_states_microvolt_per_K": {"300 K": [-630, -432, -238, -69], "600 K": [-357, -522, -334, -147], "900 K": [98, -21, -356, -212]}, "conductivity_over_relaxation_time_1e18_per_ohm_m_s": {"300 K": [0.027, 0.27, 2.6, 24], "600 K": [0.035, 0.19, 1.9, 17], "900 K": [0.61, 0.6, 1.4, 13]}, "undoped_seebeck_coefficient_microvolt_per_K": {"600 K": 106, "900 K": 141}, "undoped_seebeck_coefficient_with_scattering_by_density_of_states_microvolt_per_K": {"600 K": 37, "900 K": 111}, "undoped_conductivity_over_relaxation_time_1e18_per_ohm_m_s": {"600 K": 0.031, "900 K": 0.61}, "undoped_carriers_of_each_sign_per_cm3": {"600 K": 7.1e+17, "900 K": 1.7e+19}, "fermi_level_above_the_conduction_band_bottom_eV": {"300 K": [-0.14, -0.08, -0.02, 0.06], "600 K": [-0.34, -0.24, -0.12, 0.01], "900 K": [-0.38, -0.36, -0.24, -0.06]}, "conductivity_mass_in_electron_masses": {"300 K": [1.1, 1.1, 1.1, 1.2], "600 K": [1.5, 1.5, 1.5, 1.7], "900 K": [2.1, 2.1, 2.1, 2.2]}, "seebeck_mass_in_electron_masses": {"300 K": [4.6, 4.6, 4.7, 5.0], "600 K": [5.6, 5.6, 5.6, 5.9], "900 K": [5.9, 5.9, 5.9, 6.0]}, "highest_power_factor_over_relaxation_time_1e10_W_per_m_K2_s": {"300 K": 40, "600 K": 85, "900 K": 96}, "doping_at_that_power_factor_per_cm3": {"300 K": 1e+21, "600 K": 1e+21, "900 K": 1e+21}, "seebeck_coefficient_at_that_power_factor_microvolt_per_K": {"300 K": -130, "600 K": -224, "900 K": -275}, "gap_of_these_bands_eV": 0.75}, "structure": {"cell": {"a": 5.264}, "sites": [["U", "4a", 0, 0, 0], ["N", "8c", 0.25, 0.25, 0.25]], "relaxed_in": "r²SCAN", "starting_structure": "a measured one from the Crystallography Open Database"}, "ground_state": {"method": "r²SCAN", "program": "dft", "energy_above_hull_meV_per_atom": 0, "magnetic_order": "none"}, "notes_on_the_results": {"notes": ["The undoped crystal's own electrons and holes change the coefficient by 10 μV/K or more up to 10¹⁹ per cm³ at 600 K and up to 10²⁰ at 900 K, and the second set's often at heavier doping and lower temperature too. Those values, of which some even have their sign reversed, hang on the gap, and on giving electrons and holes the same relaxation time. r²SCAN usually makes a gap too narrow. HSE06 gives these bands a gap of 1.35 eV.", "The bands have a gap of 0.75 eV, against a gap of 0.85 eV without spin–orbit coupling. r²SCAN puts empty f bands too low and filled ones too high, so these results would be unreliable if the narrow f bands of U lay near a band edge, which this calculation doesn't tell.", "Within 0.3 eV of their bottom, the conduction bands have minima at L (4 valleys) and at X (3 valleys, 0.14 eV higher). Valleys with a barrier of under 15 meV between them count as one.", "The undoped values hang on the gap, and the coefficient above all on the assumption that electrons and holes have the same relaxation time. At 300 K the gap is too wide for the sums to give them.", "The highest power factor is sought among the dopings of 10¹⁷ to 10²¹ per cm³ that give the coefficient the carriers' own sign, and leave the Fermi level within 0.5 eV of the gap. At 300, 600 and 900 K it is still rising at one of those limits.", "The remaining notes are on the crystal's structure and ground state.", "At its size, the gap in r²SCAN is typically 20 to 40% too narrow, by our tests, and can be under half the real one."]}, "run_times": {"this_property": ["r²SCAN+SOC single point with band energies, 3 runs (3 atoms, 8×8×8 k-mesh): from 8 s (bands at 45 k-points) to 14 s (bands at 133 k-points) on 4 vCPUs (AMD EPYC), summing to 32 s.", "BoltzTraP2, band interpolation and Boltzmann transport (3 atoms, 5 bands, 211 irreducible k-points): 12 s on 4 vCPUs (AMD EPYC).", "BoltzTraP2, band interpolation and search for valleys (3 atoms, 5 bands, 211 irreducible k-points): 4 s on 4 vCPUs (AMD EPYC).", "Together these used 3.2 vCPU-minutes."]}}